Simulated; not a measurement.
{"formula": "Cs2Pb3", "space_group": "C2/c", "property": "refractive index and optical absorption", "method": {"name": "r²SCAN with spin–orbit coupling, by independent particles, with the shift that would give HSE06's gap without the coupling, and without excitons, local fields or phonons", "program": "dft", "known_error": "In our tests it missed 15 measured gaps of compounds of Tl, Pb or Bi by 0.4 eV on average, mostly too low, and eight refractive indices were 4% too high."}, "notes": ["Each transition is smeared by 0.1 eV, which limits how well an onset is placed.", "The remaining notes are on the crystal's structure and ground state.", "Without spin–orbit coupling, the gap in r²SCAN of a compound of Pb, Bi or Po can be far wider than the real one, as it is in PbTe and Bi₂Te₃."], "structure": {"cell": {"a": 14.138, "b": 8.193, "c": 8.411, "beta": 108.42}, "sites": [["Cs", "8f", 0.1714, 0.0897, 0.1633], ["Pb", "4e", 0, 0.7221, 0.25], ["Pb", "8f", 0.0813, 0.4053, 0.4363]], "relaxed_in": "r²SCAN", "starting_structure": "a calculated one from the Alexandria database"}, "values": {"refractive_index_at_long_wavelengths": 6.2, "electronic_permittivity": 54.8, "refractive_index_at_589_nm": 3.2, "refractive_index_at_589_nm_by_polarisation": {"nearly perpendicular to the ab plane": 2.79, "at 8° from a": 3.19, "along b": 3.63}, "birefringence_at_long_wavelengths": 8.614, "birefringence_at_589_nm": 0.839, "abbe_number": null, "onset_of_direct_absorption_at_1_per_μm_eV": 0.25, "onset_above_band_gap_eV": 0.08, "onset_of_direct_absorption_at_10_per_μm_eV": 0.33, "direct_absorption_at_589_nm_per_μm": 36, "efficiency_of_an_ideal_solar_cell_0.5_μm_thick_by_direct_absorption_percent": 1.0}, "ground_state": {"method": "r²SCAN", "program": "dft", "energy_above_hull_meV_per_atom": 40, "magnetic_order": "none"}, "notes_on_the_results": {"notes": ["Every transition is moved up by 0.08 eV, which without the coupling would make the least direct gap 0.30 eV, as in HSE06. The coupling narrows r²SCAN's least direct gap by 0.05 eV, to 0.18 eV, which the shift makes 0.25 eV. It narrows r²SCAN's band gap by 0.03 eV, and the same change turns the 0.21 eV in HSE06 into 0.18 eV.", "Some polarisation reaches 1 per μm at 0.25 eV, and at 0.71 eV all of them do, a spread of 0.45 eV. The first polarisation lies along c and the last along b, 90° apart.", "Up to 7 eV, the mean ε₂, smoothed by 0.1 eV, has peaks of 52 at 0.3 eV and 12 at 2.9 eV.", "Light of 589 nm lies above the direct gap, so the index there is the real part of a complex one, which we haven't tested and which can change fast with the wavelength. The mean index doesn't rise from 656 nm to 486, where it is 3.30 and 3.25, so it has no Abbe number.", "The mean indices, the absorption, its onsets and the efficiency are from n and k averaged over the three principal polarisations, whose permittivities are the eigenvalues of the complex tensor. The electronic permittivity is the mean of those eigenvalues in the static limit, and so needn't be the mean index squared. At 589 nm the three polarisations have indices of 2.79, 3.19 and 3.63, and coefficients 4πk/λ of 61, 20 and 26 per μm. The onsets that are given for single polarisations are for linear ones, which needn't be these. Where the polarisations differ much, a real film or powder can be far from their mean, depending on its grains' size and orientation. Strong transitions at lower photon energies push at least one polarisation's ε₁ near or below zero there. Local fields and those transitions' lifetimes would move and weaken that resonance, so the values at this wavelength are only rough.", "Sunlight (AM1.5G) offers 69.0 mA/cm² above the band gap of 0.18 eV, of which a film 500 nm thick on a mirror, with no reflection at its front, absorbs 69.0 by direct transitions. With only the radiative loss of a perfect absorber with that gap, a film's efficiency would be 1.0%.", "Without the coupling, by the same functional and shift, absorption would reach 1 per μm at 0.30 eV, which is 0.09 eV above its band gap of 0.21 eV; the spread between polarisations would be 0.66 eV; at 589 nm the absorption would be 39 per μm and the index 3.46; a film's efficiency would be 1.7%.", "The onsets share the error of HSE06's gap. In our tests on 27 semiconductors to which it gave under 1 eV, HSE06 missed the measured gap by 0.2 eV on average."]}, "run_times": {"this_property": ["r²SCAN single point, 2 runs (10 atoms): 12 s (24 k-points) and 30 s (96 k-points) on 4 vCPUs (Intel Xeon).", "HSE06 single point with band energies, 3 runs (10 atoms, 48 k-points, bands at 7 k-points): 29 to 41 s each on 32 vCPUs (Intel Xeon), summing to 1.7 min.", "r²SCAN+SOC single point with band energies (10 atoms, 48 k-points, with a search for the band edges over many further k-points): 87 s on 16 vCPUs (Intel Xeon).", "r²SCAN+SOC ground state and band symmetries (10 atoms, 4×4×4 k-mesh): 2.8 min on 16 vCPUs (Intel Xeon).", "r²SCAN+SOC single point with independent-particle optics (10 atoms, 60 k-points, 480-point k-mesh for the optics, 272 bands): 11 min on 16 vCPUs (Intel Xeon).", "r²SCAN single point with independent-particle optics (10 atoms, 60 k-points, 480-point k-mesh for the optics, 136 bands): 65 s on 16 vCPUs (Intel Xeon).", "r²SCAN single point with independent-particle optics (10 atoms, 75 k-points, 136 bands, k·p interpolation between the k-points): 95 s on 4 vCPUs (Intel Xeon).", "Together these used 5.3 vCPU-hours."]}}